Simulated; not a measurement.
{"formula": "MgZnSi2O6", "space_group": "C2/c", "property": "lattice thermal conductivity", "of": {"temperature_K": 600}, "method": {"name": "the phonons' Boltzmann equation with three-phonon, four-phonon and isotope scattering, and wave-like tunnelling between branches, on forces from r²SCAN", "program": "The DFT code, phono3py 4.13 and FourPhonon 1.3, with our own scripts for the force constants", "known_error": "In our test of r²SCAN near 300 K on 44 crystals that are bonded in three dimensions, it lay typically 13% above single crystals' measured values and 50% above polycrystals', and one in ten was off by a factor of 2."}, "notes": ["The crystal is taken as perfectly ordered, and any mixing of its elements on one kind of site, as in a solid solution, would usually lower the conductivity, and greatly if their masses differ widely.", "The conductivity is a mean over directions, for the perfect lattice as it is at 0 K, whether or not that survives to this temperature.", "The force constants were fitted to the forces in 70 randomly displaced supercells, with Born charges found by perturbation theory with r²SCAN.", "The strongest bonds set the cubic forces' share, which says little of a loosely held atom.", "The carriers' medians are weighted by the heat that each mode carries, and that of the free path needn't be the product of the other two. These medians follow whichever modes still carry the heat, so more scattering can raise them.", "The carriers' speed along a direction is only its part that way, and the figures that name no direction are of the mean.", "Branches are counted from the lowest at each wavevector.", "The phonons' mesh has 350 wavevectors, and a listed mode's share of the heat is that of all its equivalent wavevectors together. The modes nearest Γ also stand for the longer waves that the mesh misses, so their shares, and those of the lowest frequencies, depend on the mesh. The four-phonon rates are sampled at random, so the lifetime and share of a mode that is scattered mostly that way can be far off.", "Tunnelling between branches is in the conductivity, and is left out of the shares of the heat and of the medians.", "An element's sites are numbered in the order in which the structure lists them.", "Wavevectors q are in the reciprocal axes of the conventional cell.", "The remaining notes are on the crystal's structure and ground state.", "The gap in r²SCAN is typically 20 to 30% too narrow, by our tests."], "values": {"conductivity_W_per_m_K": 3.7, "conductivity_by_axis_W_per_m_K": {"a": 2.8, "b": 2.8, "c": 5.3}, "principal_conductivities_W_per_m_K": [2.8, 2.8, 5.6], "isotopically_pure_conductivity_W_per_m_K": 3.8, "conductivity_in_100_nm_grains_W_per_m_K": 3.2, "conductivity_by_axis_within_one_100_nm_grain_W_per_m_K": {"a": 2.4, "b": 2.1, "c": 4.8}, "frequency_below_which_heat_is_carried_in_100_nm_grains_cm-1": {"50%": 97, "90%": 568}, "percent_of_heat_by_the_lowest_three_branches_in_100_nm_grains": 54, "lattice_thermal_diffusivity_mm2_per_s": 1.1, "isochoric_heat_capacity_MJ_per_m3_K": 3.32, "heat_carriers": {"median_free_path_nm": 10, "median_speed_km_per_s": 3.7, "median_lifetime_ps": 2.8, "percent_of_heat_capacity_that_carries_half_the_heat": 0.74}, "heat_carriers_along_the_best_direction": {"median_speed_km_per_s": 2.9, "median_lifetime_ps": 1.8, "percent_of_heat_capacity_that_carries_half_the_heat": 1.1}, "heat_carriers_along_the_worst_direction": {"median_speed_km_per_s": 2.2, "median_lifetime_ps": 3.0, "percent_of_heat_capacity_that_carries_half_the_heat": 0.49}, "frequency_below_which_heat_is_carried_cm-1": {"50%": 80, "90%": 468}, "percent_of_heat_by_frequency_cm-1": {"0 to 100": 60, "100 to 200": 16, "200 to 300": 8, "300 to 400": 4, "400 to 500": 2, "500 to 600": 2, "600 to 700": 1, "700 to 800": 3, "over 800": 4}, "percent_of_heat_by_branch": {"1": 20, "2": 27, "3": 17, "4": 2, "5": 2, "6": 2, "7 to 60": 31}, "modes_that_carry_the_most_heat": [{"branch": 2, "at": "q = (0, 1/5, 0)", "equivalent_wavevectors": 2, "frequency_cm-1": 36, "speed_km_per_s": 4.7, "lifetime_ps": 41, "percent_of_heat": 5.7}, {"branch": 3, "at": "q = (1/5, 0, 0)", "equivalent_wavevectors": 2, "frequency_cm-1": 53, "speed_km_per_s": 7.1, "lifetime_ps": 12, "percent_of_heat": 3.8}, {"branch": 2, "at": "q = (0, 0, 1/7)", "equivalent_wavevectors": 2, "frequency_cm-1": 45, "speed_km_per_s": 4.6, "lifetime_ps": 21, "percent_of_heat": 3.4}, {"branch": 3, "at": "q = (0, 1/5, 0)", "equivalent_wavevectors": 2, "frequency_cm-1": 46, "speed_km_per_s": 6.1, "lifetime_ps": 11, "percent_of_heat": 2.7}, {"branch": 3, "at": "q = (1/5, 1/5, 0)", "equivalent_wavevectors": 4, "frequency_cm-1": 74, "speed_km_per_s": 6.5, "lifetime_ps": 5.2, "percent_of_heat": 2.5}, {"branch": 1, "at": "q = (1/5, 1/5, 0)", "equivalent_wavevectors": 4, "frequency_cm-1": 37, "speed_km_per_s": 3.5, "lifetime_ps": 15, "percent_of_heat": 2.0}, {"branch": 1, "at": "q = (1/5, 0, 0)", "equivalent_wavevectors": 2, "frequency_cm-1": 30, "speed_km_per_s": 4.5, "lifetime_ps": 16, "percent_of_heat": 1.9}, {"branch": 1, "at": "q = (0, 0, 1/7)", "equivalent_wavevectors": 2, "frequency_cm-1": 35, "speed_km_per_s": 3.8, "lifetime_ps": 15, "percent_of_heat": 1.7}], "heat_capacity_weighted_anharmonic_linewidth_percent_of_frequency": 3.6, "cubic_forces_at_classical_thermal_displacements_percent_of_harmonic": 18, "four_phonon_percent_of_heat_carrying_phonons_scattering": 16, "tunnelling_percent_of_conductivity": 22}, "structure": {"cell": {"a": 9.684, "b": 9.083, "c": 5.282, "beta": 110.6}, "sites": [["Mg", "4e", 0, 0.1005, 0.25], ["Zn", "4e", 0, 0.7614, 0.25], ["Si", "8f", 0.1971, 0.4144, 0.2306], ["O", "8f", 0.12, 0.2574, 0.1273], ["O", "8f", 0.1232, 0.0832, 0.65], ["O", "8f", 0.1425, 0.4733, 0.472]], "relaxed_in": "r²SCAN", "starting_structure": "a calculated one from the Alexandria database"}, "ground_state": {"method": "r²SCAN", "program": "dft", "energy_above_hull_meV_per_atom": 5, "magnetic_order": "none"}, "notes_on_the_results": {"notes": ["The direction of the lowest principal value lies 1° from a.", "The conductivity would be 17% higher without four-phonon scattering, and 1% lower in the relaxation-time approximation.", "Our own correction for the longest sound waves, which phono3py's mesh samples poorly, gives 12% of the conductivity.", "The grains' walls are taken to scatter every phonon. The conductivity in grains includes 0.84 W/(m K) of tunnelling, which was calculated again with the walls' scattering added to the modes' widths. The values by axis within one grain include tunnelling.", "Tunnelling isn't calculated again for the mean values without four-phonon scattering and with one isotope of each element, but is held at 0.83 W/(m K).", "By the fitted force constants, the lowest optical mode at Γ is 109 cm⁻¹, with 77% of its kinetic energy on O (66% on O3 and 10% on O1) and 13% on Zn; and the lowest mode of the waves that double the cell, at the zone-boundary point q = (1, 0, 0), is 44 cm⁻¹, with 66% of its kinetic energy on O (52% on O3), 16% on Zn and 15% on Si. A mode can be low because its atoms are heavy, so these shares needn't show which atom is held most loosely.", "A separate calculation of its harmonic spectrum, by frozen waves, found no imaginary mode at its own wavevectors."]}, "run_times": {"this_property": ["Drawing of randomly displaced supercells: 2 s on 4 vCPUs (AMD EPYC).", "r²SCAN single point, 68 runs: from 7 s (80 atoms, 4 k-points) to 21 s (100 atoms, 6 k-points) on 16 vCPUs, summing to 13 min.", "r²SCAN single point, 6 runs: from 13 s (60 atoms, 6 k-points) to 18 s (100 atoms, 2 k-points) on 4 vCPUs (AMD EPYC), summing to 92 s.", "r²SCAN DFPT permittivity and Born charges with their ground state (20 atoms, 45 k-points, further k-points of its own for the field's response): 16 s on 16 vCPUs (AMD EPYC).", "phono3py and FourPhonon, phonon Boltzmann transport with three-phonon scattering and randomly sampled four-phonon processes, after a fit of force constants to given forces (20 atoms, 350 three-phonon q-points): 5.6 min on 16 vCPUs (AMD EPYC).", "Together these used 5.1 vCPU-hours."]}}